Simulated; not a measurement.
{"film": "amorphous In–Ga–Zn oxide (In:Ga:Zn = 1:3:6)", "defect": "an oxygen vacancy", "method": "Plane-wave PAW DFT in VASP 6.6.1, with the potentials In_d, Ga_d_GW, Zn, O and H, at 450 eV, in a periodic amorphous cell of about 72 metal atoms, made self-consistent at the one k-point (¼, ¼, ¼). Each run begins with a rough one in PBEsol, which in a charged cell gives a BRMIX warning, as it starts from neutral atoms. Every run is a single point at a structure that r²SCAN relaxed in our DFT code, in a cell that a learned potential had quenched. A defect's structure is a minimum from a search about one site. It needn't be the lowest there, nor its charge the stable one. The cell has one defect for about 100 O, and a uniform background cancels any charge. Its O are matched to the perfect film's by the least movement, which also names any vacant site, and a distance from the defect is from the nearest of that site and its H. r²SCAN and LAK are meta-GGAs, and HSE06 is a screened hybrid. A quadrupole coupling, as NMR sees it, is C_Q = eQV_zz/h, where V_zz is the largest principal value in size of the electric field gradient at the nucleus, with the atoms at rest and no spin. η is that tensor's asymmetry, from 0 to 1, and near 1 the sign of C_Q means little. Q is 2.85783 for ²H, −25.58 for ¹⁷O, 772 for ¹¹⁵In, 107 for ⁷¹Ga and 122 for ⁶⁷Zn, in mb (Pyykkö, Mol. Phys. 116, 1328, 2018), the last good to 8%. The cores are frozen, so their polarisation is left out. The atoms described are any H, any hydroxyl's O, the nearest metal to any H on metal and, where electrons are trapped, the nearby metal or pair of metals whose spheres gain most s electrons in r²SCAN. Beside an H, those must also match the metals that hold the electrons in our DFT code. If that leaves no O or no metal, the most changed one is added, which is that within 4 Å whose 1s level the defect moves most, up or down. In, Ga and Zn count as bonded to O within 2.65, 2.35 and 2.5 Å, and to H within 2.45, 2.2 and 2.25, and H to O within 1.3.", "film's_making": "The film is modelled by 8 cubic, periodic and stoichiometric cells of 154 atoms, with no surface and no hydrogen of their own. A learned potential cooled each from a melt, at 10 K/ps from 1,900 to 700 K, at no pressure. r²SCAN relaxed the cells to zero pressure, though a cube keeps a shear stress of about 1 GPa, and aged them: it put a vacancy (neutral, and +2) or a proton at each O, or a hydride beside each metal atom, relaxed, undid that and relaxed again, and kept any form that was over 0.04 eV lower with no O–O or metal–metal bond. A wider search can still find lower ones. A sputtered or ALD film isn't made so, and its structure may differ.", "known_errors": "Against PySCF's r²SCAN with all electrons in 11 small molecules, the gradients at In, Ga and Zn were on average 10 to 12% too small with the usual potentials, and 2 to 4% with semicore ones, which free the next s and p shells. With either they were about 4% too small at O, and 3% too large at H. In four cells of amorphous InGaZnO₄, semicore potentials raised In's by 10%, Ga's by 9% and Zn's by 4%. No value here is corrected for that. In five defects' cells with the usual potentials, a cutoff of 600 eV or four k-points moved an element's in r²SCAN by under 1% on average. No larger cell was tried, and no second code has repeated a film.", "lab_check": "Against seven measured couplings of Zn, Ga and O in crystalline oxides and hydroxides, r²SCAN's median miss was 20%, which misses our bar of 15%, LAK's 20% and HSE06's 18%. r²SCAN's were 20 to 26% too small at three Ga, 43% at the one Zn, and up to 17% too large at three O. With semicore potentials, which we tried afterwards, its median miss was 18%. We found none at In or H, or in a film.", "series": "Quadrupole couplings: oxygen vacancies in amorphous In–Ga–Zn oxide (In:Ga:Zn = 1:3:6)", "cell": {"name": "cell 6, site 124", "atoms_with_no_defect": "In7 Ga21 Zn42 O84", "side_Å": 12.43, "film's_density_g/cm³": 5.44}, "charge": "+2", "metals_about_the_vacant_site_in_the_perfect_film": "GaZn3", "atoms_within_4_Å_of_the_defect_or_described_below,_by_their_numbers_in_this_cell,_xyz_in_Å": "the vacant site: 0.00 0.00 0.00; Zn 49: -0.81 1.06 1.08; O 148: 0.25 1.88 -0.45; Ga 22: 1.73 -1.38 0.78; O 116: 2.19 -0.37 -0.82; Ga 7: 1.91 1.40 -1.04; O 143: 0.88 -2.56 -0.37; O 74: -2.36 1.38 -0.03; Zn 51: -2.66 -0.29 -0.86; O 94: 0.20 -1.97 2.02; Zn 40: -0.30 -2.07 -1.93; O 121: 2.23 -0.03 1.98; O 115: -1.82 -0.10 2.44; O 93: -2.46 -2.05 -0.06; O 147: -1.59 -0.83 -2.67; O 138: 0.17 2.24 2.35; Zn 31: -1.34 2.86 -0.95; In 4: -0.75 -3.47 0.65; Ga 26: -0.53 -1.06 3.44; Zn 41: 2.45 1.82 1.97; O 99: 3.13 2.22 0.13", "about_this_form": ["The film doesn't go back once this defect is undone, so its changes include a lasting rearrangement."], "nuclei": [{"nucleus": "¹⁷O of atom 121", "is": "the most changed O within 4 Å", "neighbours_(and_how_many_O_each_metal_has)": "Ga at 1.86 Å (5 O), Zn at 1.87 Å (4 O), Zn at 1.91 Å (4 O)", "from_the_defect_Å": 2.98, "in_the_perfect_film": "Ga at 1.80 Å (4 O), Zn at 1.91 Å (4 O), Zn at 1.92 Å (4 O)", "moved_from_there_Å": 0.35, "in_the_perfect_film_in_r²SCAN": {"C_Q_MHz": 5.16, "η": 0.69}, "C_Q_MHz": {"r²SCAN": 5.33, "LAK": 5.04, "HSE06": 5.47}, "η": {"r²SCAN": 0.48, "LAK": 0.49, "HSE06": 0.5}}, {"nucleus": "⁷¹Ga of atom 26", "is": "the most changed metal within 4 Å", "neighbours": "O at 1.79, 1.84, 1.84 and 1.89 Å; nearest metal Ga at 3.00 Å", "from_the_defect_Å": 3.64, "in_the_perfect_film": "O at 1.77, 1.86, 1.87 and 1.89 Å; nearest metal Ga at 3.05 Å", "moved_from_there_Å": 0.32, "in_the_perfect_film_in_r²SCAN": {"C_Q_MHz": -19.4, "η": 0.47}, "C_Q_MHz": {"r²SCAN": 15.9, "LAK": 15.9, "HSE06": 16.5}, "η": {"r²SCAN": 0.21, "LAK": 0.21, "HSE06": 0.22}}], "other_atoms_within_4_Å": {"columns": "the atom (and its neighbours), its distance from the defect in Å, C_Q in MHz in the perfect film in r²SCAN, the same here in r²SCAN, LAK and HSE06, and η here in r²SCAN", "rows": ["Zn 49 (4 O) 1.72 15.4 38.3 39.1 38.4 0.24", "O 148 (GaZn2) 1.95 -4.59 4.84 4.53 4.98 0.50", "Ga 22 (5 O, was 4 O) 2.35 24.4 32.7 33.0 33.7 0.83", "O 116 (Ga2Zn, was GaZn2) 2.37 4.88 4.98 4.67 5.13 0.44", "Ga 7 (4 O) 2.58 18.3 11.2 11.3 11.8 0.62", "O 143 (InGa2Zn) 2.73 2.78 2.16 2.07 2.23 0.61", "O 74 (Zn4) 2.73 -1.26 -1.51 -1.51 -1.52 0.87", "Zn 51 (4 O) 2.81 21.3 27.4 27.9 -28.3 0.98", "O 94 (InGa2Zn) 2.83 -1.69 -1.91 -1.78 -2.05 0.64", "Zn 40 (4 O, was 5 O) 2.85 18.0 -20.6 -20.9 -21.7 0.90", "O 115 (Ga2Zn2) 3.05 -1.68 -1.74 -1.68 -1.82 0.98", "O 93 (In2Zn2) 3.20 -1.68 1.87 1.73 1.95 0.77", "O 147 (GaZn3) 3.22 5.78 3.81 3.49 3.99 0.92", "O 138 (Ga2Zn2) 3.25 -2.65 -2.41 -2.30 -2.55 0.33", "Zn 31 (4 O) 3.30 -11.8 -20.6 -20.8 -21.9 0.56", "In 4 (6 O) 3.61 -125 234 231 247 0.52", "Zn 41 (4 O) 3.64 36.2 30.2 30.8 30.8 0.90", "O 99 (InGaZn2, was GaZn2) 3.84 -3.16 2.04 1.97 2.11 0.35"]}, "run_times": ["r²SCAN ground state, with core levels and field gradients, in VASP, 2 runs (153 to 154 atoms): 434 to 475 s each on 16 vCPUs (AMD EPYC, Intel Xeon).", "LAK ground state, with core levels and field gradients, in VASP (153 atoms): 520 s on 16 vCPUs (Intel Xeon).", "HSE06 ground state, with core levels and field gradients, in VASP (153 atoms): 1,841 s on 16 vCPUs (AMD EPYC)."]}